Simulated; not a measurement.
{"formula": "BaV2SiO8", "space_group": "P-3", "property": "lattice thermal conductivity", "of": {"temperature_K": 600}, "method": {"name": "the phonons' Boltzmann equation with three-phonon, four-phonon and isotope scattering, and wave-like tunnelling between branches, on forces from r²SCAN", "program": "The DFT code, phono3py 4.13 and FourPhonon 1.3, with our own scripts for the force constants", "known_error": "In our test of r²SCAN near 300 K on 7 crystals with such strongly damped phonons, it was typically a factor of 1.4 from the measured value, and mostly too low."}, "notes": ["The crystal is taken as perfectly ordered, and any mixing of its elements on one kind of site, as in a solid solution, would usually lower the conductivity, and greatly if their masses differ widely.", "The conductivity is a mean over directions, for the perfect lattice as it is at 0 K, whether or not that survives to this temperature.", "The force constants were fitted to the forces in 118 randomly displaced supercells, with Born charges found by perturbation theory with r²SCAN.", "The strongest bonds set the cubic forces' share, which says little of a loosely held atom.", "The carriers' medians are weighted by the heat that each mode carries, and that of the free path needn't be the product of the other two. These medians follow whichever modes still carry the heat, so more scattering can raise them.", "Branches are counted from the lowest at each wavevector.", "The phonons' mesh has 847 wavevectors, and a listed mode's share of the heat is that of all its equivalent wavevectors together. The modes nearest Γ also stand for the longer waves that the mesh misses, so their shares, and those of the lowest frequencies, depend on the mesh. The four-phonon rates are sampled at random, so the lifetime and share of a mode that is scattered mostly that way can be far off.", "Tunnelling between branches is in the conductivity, and is left out of the shares of the heat and of the medians.", "An element's sites are numbered in the order in which the structure lists them.", "Wavevectors q are in the reciprocal axes of the conventional cell.", "The remaining notes are on the crystal's structure and ground state.", "In our tests on thirteen oxides of pentavalent V, the gap in r²SCAN was from 13% narrower than the measured one to 30% wider, and more often wider."], "caution": "Some of these results are doubtful; see the notes after them.", "values": {"conductivity_W_per_m_K": 1.8, "conductivity_by_axis_W_per_m_K": {"a": 2.2, "b": 2.2, "c": 1.1}, "isotopically_pure_conductivity_W_per_m_K": 1.8, "conductivity_in_100_nm_grains_W_per_m_K": 1.7, "conductivity_by_axis_within_one_100_nm_grain_W_per_m_K": {"a": 2.1, "b": 2.1, "c": 1.0}, "frequency_below_which_heat_is_carried_in_100_nm_grains_cm-1": {"50%": 155, "90%": 491}, "percent_of_heat_by_the_lowest_three_branches_in_100_nm_grains": 32, "lattice_thermal_diffusivity_mm2_per_s": 0.68, "isochoric_heat_capacity_MJ_per_m3_K": 2.67, "heat_carriers": {"median_free_path_nm": 1.2, "median_speed_km_per_s": 2.6, "median_lifetime_ps": 0.47, "percent_of_heat_capacity_that_carries_half_the_heat": 8.1}, "frequency_below_which_heat_is_carried_cm-1": {"50%": 144, "90%": 477}, "percent_of_heat_by_frequency_cm-1": {"0 to 100": 39, "100 to 200": 19, "200 to 300": 13, "300 to 400": 12, "400 to 500": 8, "500 to 600": 1, "600 to 700": 0, "700 to 800": 1, "800 to 900": 4, "over 900": 2}, "percent_of_heat_by_branch": {"1": 14, "2": 10, "3": 12, "4": 3, "5": 5, "6": 4, "7 to 36": 51}, "modes_that_carry_the_most_heat": [{"branch": 3, "at": "q = (1/11, 0, 0)", "equivalent_wavevectors": 6, "frequency_cm-1": 32, "speed_km_per_s": 4.6, "lifetime_ps": 8.0, "percent_of_heat": 4.5}, {"branch": 1, "at": "q = (1/11, 0, 0)", "equivalent_wavevectors": 6, "frequency_cm-1": 22, "speed_km_per_s": 3.2, "lifetime_ps": 15, "percent_of_heat": 4.2}, {"branch": 2, "at": "q = (1/11, 0, 0)", "equivalent_wavevectors": 6, "frequency_cm-1": 24, "speed_km_per_s": 3.5, "lifetime_ps": 6.5, "percent_of_heat": 2.1}, {"branch": 1, "at": "q = (0, 1/11, 1/7)", "equivalent_wavevectors": 6, "frequency_cm-1": 27, "speed_km_per_s": 2.7, "lifetime_ps": 10, "percent_of_heat": 1.7}, {"branch": 1, "at": "q = (1/11, 0, 1/7)", "equivalent_wavevectors": 6, "frequency_cm-1": 26, "speed_km_per_s": 2.6, "lifetime_ps": 10, "percent_of_heat": 1.6}, {"branch": 2, "at": "q = (0, 1/11, 1/7)", "equivalent_wavevectors": 6, "frequency_cm-1": 33, "speed_km_per_s": 3.1, "lifetime_ps": 6.4, "percent_of_heat": 1.4}, {"branch": 2, "at": "q = (1/11, 0, 1/7)", "equivalent_wavevectors": 6, "frequency_cm-1": 31, "speed_km_per_s": 3.1, "lifetime_ps": 5.9, "percent_of_heat": 1.3}, {"branch": 1, "at": "q = (0, 0, 1/7)", "equivalent_wavevectors": 2, "frequency_cm-1": 23, "speed_km_per_s": 3.3, "lifetime_ps": 11, "percent_of_heat": 1.2}], "heat_capacity_weighted_anharmonic_linewidth_percent_of_frequency": 6.2, "cubic_forces_at_classical_thermal_displacements_percent_of_harmonic": 18, "four_phonon_percent_of_heat_carrying_phonons_scattering": 22, "tunnelling_percent_of_conductivity": 35}, "structure": {"cell": {"a": 5.181, "c": 7.133}, "sites": [["Ba", "1a", 0, 0, 0], ["V", "2d", "1/3", "2/3", 0.285], ["Si", "1b", 0, 0, 0.5], ["O", "2d", "1/3", "2/3", 0.0532], ["O", "6g", 0.0841, 0.3065, 0.3522]], "relaxed_in": "r²SCAN", "starting_structure": "a calculated one from the Alexandria database"}, "ground_state": {"method": "r²SCAN", "program": "dft", "energy_above_hull_meV_per_atom": 36, "magnetic_order": "none"}, "notes_on_the_results": {"notes": ["The conductivity would be 24% higher without four-phonon scattering, and 1% lower in the relaxation-time approximation.", "Our own correction for the longest sound waves, which phono3py's mesh samples poorly, gives 5% of the conductivity.", "The grains' walls are taken to scatter every phonon. The conductivity in grains includes 0.63 W/(m K) of tunnelling, which was calculated again with the walls' scattering added to the modes' widths. The values by axis within one grain include tunnelling.", "Tunnelling isn't calculated again for the mean values without four-phonon scattering and with one isotope of each element, but is held at 0.63 W/(m K).", "By the fitted force constants, the lowest optical mode at Γ is 84 cm⁻¹, moving the atoms mostly perpendicular to c, with 65% of its kinetic energy on Ba, 19% on O (11% on O2) and 12% on V; and the lowest mode of the waves that double the cell, at L, is 48 cm⁻¹, moving the atoms mostly perpendicular to c, with 72% of its kinetic energy on Ba and 21% on O (20% on O2). A mode can be low because its atoms are heavy, so these shares needn't show which atom is held most loosely.", "At 600 K its phonons are strongly damped. Heat then also shifts their frequencies, which is left out, and can change the value by a third or more.", "A separate calculation of its harmonic spectrum, by frozen waves, found no imaginary mode at its own wavevectors."]}, "run_times": {"this_property": ["Drawing of randomly displaced supercells: 2 s on 4 vCPUs (AMD EPYC).", "r²SCAN single point, 74 runs: from 11 s (36 atoms, 6 k-points) to 23 s (36 atoms, 12 k-points) on 4 vCPUs, summing to 21 min.", "r²SCAN single point, 48 runs (60 atoms): from 7 s (6 k-points) to 13 s (8 k-points) on 16 vCPUs (AMD EPYC), summing to 7.5 min.", "r²SCAN DFPT permittivity and Born charges with their ground state (12 atoms, 72 k-points, further k-points of its own for the field's response): 9 s on 16 vCPUs (AMD EPYC).", "phono3py and FourPhonon, phonon Boltzmann transport with three-phonon scattering and randomly sampled four-phonon processes, after a fit of force constants to given forces (12 atoms, 847 three-phonon q-points): 4.9 min on 16 vCPUs (AMD EPYC).", "Together these used 4.7 vCPU-hours."]}}